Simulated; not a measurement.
{"material": "amorphous Si₈₇Al₁₃ oxynitride with 43% N", "nominal_atomic_percent": {"Al": 5.01, "N": 26.41, "O": 35.01, "Si": 33.56}, "how_its_cells_were_made": "The learned potential PET-MAD-S 1.6 cooled 6 melts of about 99 atoms (starting temperature 3600 to 4400 K) at 79 to 96 K/ps, with its pressure corrected to DFT's, to 45% of their starting temperature, and then to 300 K in a few ps. VASP, in r²SCAN+rVV10 without spin, then relaxed each glass's atoms and volume at 0 K. Springs kept the hot anions from pairing. So fast a quench leaves more disorder than a real glass has, and the composition may really crystallise or unmix.", "cell": "Number 2 of 6. One cell's values scatter about the glass's.", "atoms_in_the_cell": {"Al": 5, "N": 25, "O": 34, "Si": 32}, "structure": {"method": "A learned potential's quench, last relaxed in r²SCAN+rVV10 by our DFT code.", "cubic_cell_side_angstrom": 10.596, "positions_angstrom": {"Al": [[2.72, 2.38, 5.18], [6.64, 7.59, 3.03], [3.52, 9.74, 1.6], [0.98, 4.61, 7.54], [3.98, 9.14, 4.42]], "N": [[2.51, 8.1, 1.79], [10.19, 3.36, 2.53], [10.38, 7.8, 2.91], [9.2, 7.53, 5.81], [0.82, 5.81, 1.82], [0.16, 3.03, 7.76], [6.47, 8.08, 9.16], [7.8, 8.54, 4.05], [10.48, 6.08, 8.36], [1.21, 1.7, 9.97], [10.55, 4.24, 10.38], [9.09, 8.45, 8.27], [2.36, 3.53, 1.11], [6.48, 1.87, 10.35], [6.21, 1.77, 2.59], [4.19, 5.58, 5.32], [3.94, 5.87, 0.06], [8.08, 10.53, 9.11], [5.25, 1.11, 7.77], [2.43, 5.31, 8.43], [4.38, 8.77, 0.28], [10.51, 0.44, 7.73], [3.72, 2.2, 9.49], [7.09, 9.55, 6.73], [6.31, 1.04, 4.94]], "O": [[6.33, 7.15, 5.95], [3.75, 1.69, 4.05], [10.34, 9.71, 4.81], [0.34, 9.78, 9.78], [2.59, 0.09, 8.23], [2.11, 6.68, 4.11], [0.81, 0.99, 3.3], [7.51, 2.63, 8.13], [6.28, 5.87, 3.32], [3.78, 5.35, 2.66], [5.47, 4.0, 8.91], [8.11, 5.03, 9.07], [3.06, 0.74, 1.12], [8.77, 1.13, 3.34], [9.32, 6.62, 0.3], [1.09, 7.9, 7.34], [1.46, 1.05, 5.71], [4.99, 3.6, 1.06], [2.22, 3.85, 4.44], [4.63, 10.13, 3.03], [9.99, 2.24, 5.25], [7.87, 3.41, 3.98], [8.76, 5.67, 2.67], [2.3, 9.51, 4.24], [4.8, 7.73, 3.71], [6.77, 8.0, 1.37], [9.22, 2.08, 10.0], [4.55, 9.92, 5.84], [1.2, 5.43, 6.07], [6.6, 4.76, 6.75], [7.65, 3.67, 1.38], [2.12, 7.66, 9.73], [4.83, 6.25, 7.94], [3.1, 2.51, 6.87]], "Si": [[2.65, 2.02, 0.24], [5.44, 5.92, 6.47], [5.87, 0.14, 6.37], [7.86, 1.56, 9.41], [4.02, 5.35, 9.0], [7.46, 9.08, 8.36], [3.22, 7.52, 0.34], [10.59, 2.77, 9.48], [5.35, 2.23, 9.15], [4.75, 6.05, 3.75], [9.51, 8.38, 4.28], [1.55, 6.81, 8.51], [10.14, 1.99, 3.58], [9.65, 9.95, 8.76], [9.56, 5.51, 9.72], [9.85, 6.54, 1.85], [1.45, 7.18, 2.72], [7.54, 8.21, 5.71], [10.06, 7.49, 7.29], [1.17, 0.33, 8.96], [1.1, 10.5, 4.49], [8.58, 4.06, 2.66], [7.39, 1.82, 3.85], [0.75, 4.17, 1.38], [7.04, 4.2, 8.18], [6.33, 2.73, 1.23], [0.11, 1.73, 6.64], [5.11, 1.01, 3.63], [5.95, 8.3, 0.05], [2.4, 5.34, 5.02], [3.74, 4.59, 1.24], [3.54, 1.39, 7.94]]}}, "density": {"method": "The volume that VASP's r²SCAN+rVV10 gave after the learned potential's quench.", "known_error": "It was 4% from the measured density (root mean square) in 45 oxide glasses and dense films.", "g_per_cm3": 2.69}, "thermal_conductivity": {"method": "Calculated by the harmonic theory of Allen and Feldman, in r²SCAN+rVV10 without spin, by our plane-wave PAW DFT code. That relaxed the cell's atoms again at its volume, to 0.003 eV/Å, and found its force constants by perturbation theory, at 500 eV and Γ. They were interpolated to 4×4×4 wavevectors, with the long-ranged forces of the Born charges. A mode's diffusivity sums its couplings to the others by the heat flux, and we gave that sum's delta function a Gaussian's standard deviation of 1.7 meV, which is four spacings of the lower half of the modes. The modes have Bose–Einstein statistics, and the structure is frozen at every temperature. Anharmonicity, the long free paths of sound waves, any electrons' heat and a film's interfaces are left out.", "known_error": "It usually reads low, and it failed its check on films. For about 55 bulk oxide glasses at room temperature, it gave a median 0.8 of the measured value, and 0.65 to 1.1 for eight in ten. About a quarter of those were measured as diffusivities, which we multiplied by our own heat capacities. For 19 oxide and nitride films the median was 0.8 too, but that range was 0.5 to 1.6, and it predicted the changes between one laboratory's films no better than assuming none. In–Zn and In–Ga–Zn oxides read 0.45 to 0.75, and no oxide of Hf or Zr could be checked. Other temperatures are nearly unchecked, and the cold values can be much lower still, as Si₃N₄'s was at 100 K.", "cautions": ["Some of these results are doubtful; see the notes after them."], "at_300_k_w_per_m_k": 1.06, "along_x_y_and_z_at_300_k_w_per_m_k": [1.22, 0.922, 1.04], "by_temperature_w_per_m_k": {"100 K": 0.431, "150 K": 0.66, "200 K": 0.833, "250 K": 0.964, "300 K": 1.06, "400 K": 1.2, "500 K": 1.29, "600 K": 1.34}, "notes_on_the_results": {"cautions": ["In this cell, halving or doubling the Gaussian changes the value at 100 K by 10%."]}}, "dielectric_response": {"method": "Perturbation theory in r²SCAN+rVV10 by our DFT code, on a shifted 2×2×2 mesh, with the ions' part from the harmonic modes at Γ. One soft mode can dominate that part in a cell.", "known_error": "These weren't themselves checked against measurements. In 356 oxide cells both constants were a median 2% above those of a method in VASP, whose static constant erred by about 25% against measured oxides. That one was 1.6 to 1.8 times too high for five of nine films with much La or Zr, and only 0.4 to 0.6 of the four highest measured constants, those of Nb₂O₅, SrTa₂O₆, LaLuO₃ and a bismuth borate.", "electronic_dielectric_constant": 2.97, "static_dielectric_constant": 6.03, "mean_born_charges_e": {"Al": 2.77, "N": -2.17, "O": -1.8, "Si": 3.18}}, "run_times": ["r²SCAN+rVV10 relaxation, perturbation theory with a field and Allen–Feldman sums in our DFT code (96 atoms): 310 s on 16 vCPUs (AMD EPYC)."]}